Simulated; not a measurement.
{"formula": "TlInS2", "space_group": "R-3m", "property": "band gap", "method": {"name": "HSE06, without phonons or spin–orbit coupling, but for the values that name the coupling", "program": "dft", "known_error": "In our tests on 150 semiconductors to which it gave 1 to 4 eV, HSE06 missed the measured gap by 0.3 eV on average, and was up to about 1 eV too narrow in ionic ones."}, "notes": ["The change that spin–orbit coupling makes to the gap is from HSE06 made self-consistent with it.", "In our tests on 16 gaps under 4 eV, HSE06 with the coupling was 0.2 eV narrower than measured on average, and it can be 1 eV narrower in an ionic crystal.", "Coordinates of k are in the reciprocal axes of the conventional cell.", "The remaining notes are on the crystal's structure and ground state.", "The measured crystal that matches it was made under high pressure, and may be only metastable at normal pressure."], "structure": {"cell": {"a": 3.871, "c": 22.428}, "sites": [["Tl", "3a", 0, 0, 0], ["In", "3b", 0, 0, 0.5], ["S", "6c", 0, 0, 0.2307]], "relaxed_in": "r²SCAN", "starting_structure": "a measured one from the Crystallography Open Database"}, "values": {"band_gap_eV": 1.29, "gap_type": "indirect", "valence_top_at": "zone-boundary point k = (0, 0, 1.5)", "conduction_bottom_at": "zone-boundary point k = (0.5, 0, 0.5)", "least_direct_gap_eV": 1.87, "least_direct_gap_at": "zone-boundary point k = (0, 0, 1.5)", "band_gap_with_spin_orbit_eV": 1.21, "least_direct_gap_with_spin_orbit_eV": 1.8}, "measured": ["Measured on TlInS2 (C2/c): band gap 2.2 eV (indirect).", "Measured on TlInS2 (monoclinic layered, C2/c): band gap 2.23 eV (300 K, optical measurements).", "Measured on TlInS2 (layered, C2/c): band gap 2.28 eV (fundamental absorption edge).", "Measured on TlInS2 (layered, C2/c): smallest direct gap 2.58 eV (10 K, absorption and reflection spectroscopy).", "Measured on TlInS2 (monoclinic layered, C2/c): smallest direct gap 2.28 eV (300 K, optical measurements)."], "ground_state": {"method": "r²SCAN", "program": "dft", "energy_above_hull_meV_per_atom": 0, "band_gap_eV": 0.97, "band_gap_with_spin_orbit_eV": 0.9, "magnetic_order": "none"}, "run_times": {"this_property": ["HSE06 single point with band energies, 2 runs (4 atoms): 7 s (49 k-points, bands at 2 k-points) and 12 s (196 k-points, bands at 4 k-points) on 16 vCPUs (AMD EPYC).", "HSE06+SOC single point with band energies (4 atoms, 49 k-points, bands at 2 k-points): 20 s on 16 vCPUs (AMD EPYC).", "Together these used 10 vCPU-minutes."]}}